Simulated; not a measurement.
{"property": "XPS core-level shifts at a defect", "host": "litharge-type SnO", "formula": "SnO", "space_group": "P4/nmm", "defect": "F on a site of O next to an interstitial H", "symbol": "F_O–H_i(0)", "charge": 0, "series": ["Core-level shifts of F in litharge-type SnO", "Core-level shifts of the host's atoms around a guest on a site of O next to an interstitial H in litharge-type SnO"], "method": "Every value is calculated by DFT, and not measured, in the plane-wave PAW program VASP 6.6.1. The cell has 120 sites, on a lattice from r²SCAN in our DFT code, with one mean-value k-point, a cutoff of 410 eV and the PAW files F, H, O and Sn_d. The start is the lowest state of this charge in an earlier search of many sites, shapes and spins, in r²SCAN and HSE06. Its relaxation is in the meta-GGA r²SCAN, as a closed shell. That state's bonds, charges and core levels are used to choose at most three atoms, within 5.5 Å of the defect. On that structure, r²SCAN, the screened hybrid HSE06 and the GGA PBEsol give each one's binding energy as the difference of two total energies (ΔSCF), without and with a whole core hole. Its electron leaves the cell, the valence electrons relax, and the atoms and the other core electrons are held. The hole has no spin, and there is no spin–orbit coupling. Such an energy holds a constant of the PAW file, so only its shift is given, from a reference in the same supercell. Our own code aligns each cell with the perfect one by its far atoms' core levels, and takes out the potential of a charged defect's images, as Kumagai and Oba's point charges (Phys. Rev. B 89, 195205) in the crystal's calculated static permittivity. Bader charges are from critic2, with the smooth valence density summed in the whole density's basins, so they can differ from all-electron ones. The warm-ups start from neutral atoms' density, which in a charged cell draws a harmless warning from VASP's mixer (BRMIX).", "definitions": "A positive shift is to a higher binding energy. It's that between two peaks of one sample, with one Fermi level, in the limit of few defects. A defect that moves the Fermi level also moves all the peaks together, which isn't counted. A charged defect's own potential is counted, with no screening by free carriers or by a nearby defect of the other sign. The initial-state part is from the Kohn–Sham core level in the ground state, and the screening part is the rest, which is negative where the electrons screen the hole better than at the reference. The final state is the one that an SCF with a closed shell reached, and there are no satellites, widths or intensities. Few atoms lie beside a dilute defect, so a shift doesn't show that its peak could be seen. A small v is a vacancy.", "lab_check": "This method missed its lab check, whose mark was a mean miss of 25%. On 36 shifts of a host's atom with one or two known bonds changed, r²SCAN's mean miss was 0.63 eV, or 56% of the measured shifts' mean size (59% in HSE06 and 52% in PBEsol). Of the 34 that were measured at 0.3 eV or more, it gave 33 the right sign and 1 almost no shift, but it gave the smaller shift of Si–H in silicon the wrong sign. All are lines of O, C, Si, Ge or As, so no metal's line was checked, and none was measured at a lone defect in a bulk crystal. They are of the same bond at a surface, at an interface or in a film, where its strain, screening and charge differ. Our shift was too large in 13 of the 14 where our defect was charged (mostly O–H), and too small in 15 of the 22 where it was neutral. On 6 shifts between two forms of a guest, mostly in heavily doped or implanted samples, r²SCAN's mean miss was 2.55 eV (89%), with every sign right. Most of that miss is from two shifts in SiO₂ between forms of opposite charge, which it made about 2.5 times too large.", "known_error": "In our tests in r²SCAN, a cell about twice as large moved 35 shifts at 16 charged defects by a mean 0.02 eV (1.5% of their mean size) and at most 0.08, and 12 shifts at 6 neutral ones by a mean 0.04 eV (6%) and at most 0.15, at a deep defect in silicon. A cutoff of 600 eV with harder PAW files for the light elements moved 20 shifts by a mean 0.01 eV (0.7%). Like atoms' core levels in the perfect cells differ by up to 0.04 eV, and mostly by under 0.01, so a shift of under 0.1 eV means little. Searching 61 defects again, with three times the random moves, found a lower state at 7 of their 183 stable charges (4%).", "notes": ["H has no core level."], "lines": [{"line": "F 1s", "atom": "F1", "which": "the defect's own F", "neighbours_in_r²SCAN": "2 Sn at 2.15 Å and 2 O at 2.78 Å", "Bader_charge_in_r²SCAN_e": -0.83, "against": "the line of F_O(+1) in the same crystal", "shift_eV": {"r²SCAN": -0.9, "HSE06": -0.9, "PBEsol": -0.84}, "agreement_between_methods": "The three methods agree on the sign. They span 0.06 eV, or 7% of their mean size.", "parts_in_r²SCAN_eV": {"initial_state": -1.11, "screening": 0.21}, "alignment_and_images_included_in_r²SCAN_eV": -0.17, "reference_sites_in_r²SCAN": [{"neighbours": "4 Sn at 2.37 to 2.38 Å and 4 O at 2.62 to 2.63 Å", "Bader_charge_e": -0.84}]}, {"line": "Sn 3d", "atom": "Sn3", "which": "the Sn whose bonds the defect changes most, or one of several such, which is on or near a site of its own, 1.9 Å from the nearest part of the defect", "neighbours_in_r²SCAN": "1 H at 1.93 Å and 3 O at 2.23 to 2.26 Å", "Bader_charge_in_r²SCAN_e": 1.21, "against": "the line of Sn in the perfect crystal", "shift_eV": {"r²SCAN": -0.29, "HSE06": -0.28, "PBEsol": -0.27}, "agreement_between_methods": "The three methods agree on the sign. They span 0.02 eV, or 7% of their mean size.", "parts_in_r²SCAN_eV": {"initial_state": -0.05, "screening": -0.24}, "alignment_and_images_included_in_r²SCAN_eV": -0.01, "reference_sites_in_r²SCAN": [{"neighbours": "4 O at 2.23 Å", "Bader_charge_e": 1.32}]}, {"line": "O 1s", "atom": "O10", "which": "of the O at and around the defect, the one with the largest initial-state shift, which is on or near a site of its own, 2.6 Å from the nearest part of the defect", "neighbours_in_r²SCAN": "4 Sn at 2.20 to 2.30 Å and 1 F at 2.80 Å", "Bader_charge_in_r²SCAN_e": -1.31, "against": "the line of O in the perfect crystal", "shift_eV": {"r²SCAN": 0.01, "HSE06": 0.0, "PBEsol": 0.0}, "agreement_between_methods": "The three methods agree that it's within 0.1 eV of zero. They span 0.01 eV.", "parts_in_r²SCAN_eV": {"initial_state": 0.1, "screening": -0.09}, "alignment_and_images_included_in_r²SCAN_eV": -0.01, "reference_sites_in_r²SCAN": [{"neighbours": "4 Sn at 2.23 Å", "Bader_charge_e": -1.32}]}], "structure_in_r²SCAN": {"shape": "One F lies between the sites, with 2 Sn at 2.15 Å, 1 H at 2.30 Å and 2 O at 2.78 Å. One H lies between the sites, with 2 Sn at 1.93 Å and 1 F at 2.30 Å. A 4-fold site of O is empty, 1.08 Å from the F and 1.22 Å from the H. Those two atoms are 2.30 Å apart.", "largest_force_eV_per_Å": 0.03, "triplet_above_the_closed_shell_at_this_structure_and_k_point_eV": 0.79, "nearest_and_most_shifted_atoms": {"columns": "atom, x, y and z (Å from the defect's middle), Bader charge (e), and initial-state shift (eV; F 1s, O 1s and Sn 3d) from its own site in the perfect crystal, or for one of the defect's own atoms from its reference", "rows": ["F1 -0.002 0.002 1.126 -0.83 -1.11", "H2 0.000 -0.006 -1.170 -0.43 –", "Sn3 -1.927 0.010 -1.240 +1.21 -0.05", "Sn4 1.929 -0.003 -1.244 +1.21 -0.05", "Sn5 0.000 -2.143 1.287 +1.37 -0.02", "Sn6 0.003 2.149 1.292 +1.37 -0.02", "O7 -1.741 1.854 0.001 -1.31 +0.07", "O8 1.748 -1.845 0.000 -1.31 +0.07", "O9 1.761 1.863 0.005 -1.30 +0.10", "O10 -1.764 -1.861 0.006 -1.31 +0.10", "Sn11 -0.014 1.901 -3.764 +1.33 -0.02", "Sn12 -0.010 -1.921 -3.775 +1.33 -0.01", "Sn13 -1.897 0.027 3.872 +1.33 -0.07", "Sn14 1.906 0.001 3.867 +1.33 -0.08", "O15 -0.020 -0.014 -4.923 -1.32 +0.00", "O16 3.775 -0.001 0.065 -1.31 +0.00", "Sn17 -1.898 -3.829 -1.144 +1.31 +0.07", "Sn18 1.895 3.835 -1.142 +1.31 +0.07"]}, "references": {"F_O(+1)": "One F lies on a 4-fold site of O, with 4 Sn at 2.37 to 2.38 Å and 4 O at 2.62 to 2.63 Å."}, "primitive_cell_Å": ["3.8079 0.0000 0.0000", "0.0000 3.8079 0.0000", "0.0000 0.0000 4.9387"], "supercell_matrix": [[-1, -2, 2], [2, 1, 2], [-2, 3, 0]], "nearest_image_Å": 13}, "run_times": ["r²SCAN relaxation in VASP, with core levels and a triplet's single point, 2 runs (120 to 121 atoms): 728 to 801 s each on 16 vCPUs (AMD EPYC).", "r²SCAN relaxation of the perfect cell in VASP, with core levels (120 atoms): 358 s on 16 vCPUs (Intel Xeon).", "r²SCAN single point in VASP, and its Bader charges in critic2, 3 runs (120 to 121 atoms): 302 to 537 s each on 16 vCPUs (AMD EPYC, Intel Xeon).", "r²SCAN single points without a core hole and with each, in VASP, from a semilocal warm-up, 4 runs (120 to 121 atoms): 776 to 1,772 s each on 16 vCPUs (AMD EPYC, Intel Xeon).", "HSE06 single point without a core hole, in VASP, from a semilocal warm-up, 3 runs (120 to 121 atoms): 1,039 to 1,122 s each on 16 vCPUs (AMD EPYC, Intel Xeon).", "HSE06 single point with a core hole, in VASP, from a semilocal warm-up, 6 runs (120 to 121 atoms): 1,030 to 2,719 s each on 16 vCPUs (AMD EPYC, Intel Xeon).", "PBEsol single points without a core hole and with each, in VASP, from a semilocal warm-up, 4 runs (120 to 121 atoms): 269 to 635 s each on 16 vCPUs (AMD EPYC, Intel Xeon).", "PBEsol single point without a core hole, in VASP, from a semilocal warm-up (120 atoms): 191 s on 16 vCPUs (AMD EPYC)."]}